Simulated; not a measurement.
{"formula": "AgAlSnTe4", "space_group": "I-4", "property": "relaxed structure and formation energy", "method": {"name": "r²SCAN+rVV10", "program": "dft", "known_error": "On compounds with a large volume per atom in our tests, it missed measured formation enthalpies by 0.06 eV per atom and volumes by 1.7% on average. Its competing phases and elements may have used one too. Put on one zero, their energies agreed within 0.13 meV per atom in nine of ten, but about one magnetic run in fifty ended in another state."}, "notes": ["A learned potential took the relaxation's first steps, and DFT finished it. No distortion of lower symmetry was looked for, except any that an order of spins or orbitals brings, so the crystal may be unstable against one.", "The values with spin–orbit coupling rest on a further run, with no atom moved. All the others leave it out.", "The hull is built from a list of measured and predicted phases of these elements, in the same method. Most of those were relaxed by a learned potential and then loosely by DFT, which in a few left the potential's cell as it was.", "In our tests the cohesive energies of 22 transition metals missed by 0.4 eV per atom on average, and a compound carries its elements' errors in proportion.", "The formation energy is relative to fcc Ag, fcc Al, grey Sn and trigonal Te.", "Our list of phases has no other structure of this formula, so none was compared.", "r²SCAN+rVV10 puts Cu's and Ag's filled d levels too high, so such a compound's gap is typically 0.6 to 1.1 eV too narrow, and can close.", "With spin–orbit coupling a gap in r²SCAN+rVV10 is usually too narrow, so it needn't be nearer the real one than the gap without."], "structure": {"cell": {"a": 6.252, "c": 11.812}, "sites": [["Ag", "2a", 0, 0, 0], ["Al", "2c", 0, 0.5, 0.25], ["Sn", "2b", 0, 0, 0.5], ["Te", "8g", 0.2382, 0.2608, 0.6424]], "relaxed_in": "r²SCAN+rVV10", "before_relaxation": {"source": "a calculated one, made by putting other elements into a structure from the Materials Project or the Crystallography Open Database and relaxing it with the learned potential PET-OMat", "space_group": "I-4", "cell": {"a": 6.442, "c": 11.749}, "sites": [["Ag", "2a", 0, 0, 0], ["Al", "2c", 0, 0.5, 0.25], ["Sn", "2b", 0, 0, 0.5], ["Te", "8g", 0.2418, 0.2557, 0.6423]]}}, "values": {"formation_energy_eV_per_atom": -0.304, "energy_above_hull_meV_per_atom": 8, "cohesive_energy_eV_per_atom": 3.22, "band_gap_eV": 0.78, "gap_is_direct": false, "least_direct_gap_eV": 1.21, "density_g_per_cm3": 5.5, "volume_Å3_per_atom": 32.98, "magnetic_order": "none", "formation_energy_with_spin_orbit_eV_per_atom": -0.297, "band_gap_with_spin_orbit_eV": 0.56, "least_direct_gap_with_spin_orbit_eV": 0.97, "dimensions_of_bonding": 3, "is_polar": false, "nearest_neighbours_Å": {"Al–Te": 2.64, "Ag–Te": 2.78, "Sn–Te": 2.78}, "neighbours": {"Ag": "4 Te at 2.78 Å [AgTe₄ tetrahedron]", "Al": "4 Te at 2.64 Å [AlTe₄ tetrahedron, angles 103 to 122°]", "Sn": "4 Te at 2.78 Å [SnTe₄ tetrahedron, angles 105 to 112°]", "Te": "1 Al at 2.64 Å, 1 Sn at 2.78 Å and 1 Ag at 2.78 Å"}, "lowest_mixture_of_other_formulas": [{"formula": "AgAlTe2", "space_group": "I-42d", "share_of_atoms": 0.571, "formation_energy_eV_per_atom": -0.398, "structure_is_from": "the Materials Project"}, {"formula": "Sn3Te4", "space_group": "R-3m", "share_of_atoms": 0.333, "formation_energy_eV_per_atom": -0.252, "structure_is_from": "Alexandria"}, {"formula": "Te", "share_of_atoms": 0.095}], "energy_above_that_mixture_meV_per_atom": 8}, "notes_on_the_results": {"notes": ["Through its 4 Te, Ag shares corners with 4 Al and 4 Sn. Through its 4 Te, Al shares corners with 4 Ag and 4 Sn. Through its 4 Te, Sn shares corners with 4 Ag and 4 Al.", "No moments survive from a start with parallel spins.", "The band gap is indirect, from Γ to the zone-boundary point k = (0, 0, 1). The least direct gap lies at Γ. Here k is in the reciprocal axes of the conventional cell."]}, "run_times": {"relaxation_and_ground_state": ["The learned potential PET-MAD, first guess at the structure, which DFT may not use (7 atoms): 12 s on 4 vCPUs (AMD EPYC).", "r²SCAN+rVV10 single point, 3 runs (7 atoms): from 9 s (4×4×4 k-mesh) to 16 s (200 k-points) on 4 vCPUs (AMD EPYC), summing to 36 s.", "r²SCAN+rVV10 relaxation (7 atoms, 75 k-points, 6 steps): 19 s on 4 vCPUs (AMD EPYC).", "r²SCAN+rVV10 single point with band energies, 2 runs (7 atoms, 5×5×5 k-mesh): 11 s (bands at 6 k-points) and 31 s (bands at 87 k-points) on 4 vCPUs.", "r²SCAN+rVV10+SOC single point with band energies, 2 runs (7 atoms, 4×4×4 k-mesh): 13 s (bands at 9 k-points) and 15 s (with a search for the band edges over many further k-points) on 16 vCPUs.", "Together these used 15 vCPU-minutes."]}}